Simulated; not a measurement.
{"property": "binding of a point defect to a dislocation", "host": "ZnO", "host_structure": "wurtzite", "dislocation": "threading edge (a-type) dislocation", "burgers_vector": "1/3⟨11-20⟩, 3.24 Å long", "line": "[0001]", "glide_plane": "{1-100}", "form": "8 ring (rings as seen along the line)", "defect": "interstitial Ag", "series": ["Interstitials at the threading edge (a-type) dislocation (8 ring) in ZnO, by defect", "Interstitial Ag at the dislocations of ZnO, by dislocation"], "definition": "The defect's energy in the perfect crystal less that at its best place found at the core, each over the same cell without it, so that a positive value means attraction. The defect is defined by the atoms added and removed, and may take any shape. The main value has the Fermi level at the middle of each method's own gap, and on each side the charge that HSE06 makes stable there, among those found. The cores' own bands keep their filling.", "cell": "A periodic cell of 680 atoms, 10.4 Å long along the line, has two straight dislocations of opposite sign. Each lies 18 Å from the nearest other, and the cell was strained to cancel its mean stress, except along the line. One dislocation takes the defect.", "method": "Plane-wave PAW DFT in our DFT code, at 0 K, with no vibrations or spin–orbit coupling. Every run has a cutoff of 330 eV (the middle of its fade, and below the program's default for many elements) and Gaussian smearing of 0.01 eV. r²SCAN relaxed the structures, at its own lattice. The values in HSE06 and a dielectric-dependent r²SCAN hybrid (23.0% exact exchange, which is 1/ε∞ in r²SCAN) are single points on those. Each supercell's energy follows our DFT code's search for lower electronic states, magnetic ones included. The reference is a perfect supercell of 672 atoms with the same length along the line. Forces are under 0.02 eV/Å, at the k-point (¼, ¼, ¼). Charged cells have Kumagai and Oba's correction, with r²SCAN's static permittivity (a mean of 9.1), and the two cells are aligned by the potential at the atoms farthest from the cores. A charge counts only where our own test finds its carriers bound to the defect, and not spread through the cell or along a core. A carrier that only a hybrid's own relaxation would trap is missed.", "search": "At the core the learned potential PET-MAD made 96 relaxations, from unlike hollows and other places and from random leaps. At each charge of the main search another learned potential relaxed 76 starts. In 40 more in all, the interstitial had changed places with a near atom. DFT relaxed 10 structures: the lowest of those, and at other charges its own lowest. The perfect crystal was searched likewise, with 12 in DFT.", "known_errors": "This kind of calculation missed its small check against measurements. In Si, r²SCAN binds neutral O 44% and neutral B 90% more strongly than measured, and neutral Au 53% more weakly, though measurements average over sites. A weaker check of sites, mostly against images of nitride alloys, passed with 9 of 10: in eight cases in GaN, AlN and diamond (four from one experiment) r²SCAN puts the solute on the observed side of the core, as its size alone would, and in GaN it picks the dislocation that gathers more Al, but not the one that gathers more Mg. Binding energies in other hosts, and the charge levels, are unchecked. In 15 repeats, a cell with 1.8 times the atoms changed r²SCAN's binding by 0.025 eV (3%) on average, and by up to 0.08 eV (20%) for a charged dopant in GaAs. In 5, a longer line changed it by 0.016 eV (1%) on average. In 29 random cases, two searches from different seeds, one twice as wide and neither with exchanges of atoms, gave main values within 0.05 eV in 25. For a vacancy and an interstitial in SiC they differed by 0.6 and 0.7 eV (19 and 66%). In 6 cases the energy at some charge differed by over 0.1 eV, so the other charges and the levels are less sure. On 67 bindings in 14 semiconductors, r²SCAN in VASP differed by 0.024 eV (2%) on average, and at most by 0.18 eV (43%), for Cu in InP. That leaves out five in which VASP ended in another spin state, and those in which it gave no value. In 58 tests of r²SCAN, PBEsol and RPBE on small cells, these settings gave forces within 0.5% of those at 600 eV with the default cores.", "doubts": ["Some of these results are doubtful; see the notes after them."], "charge": {"at_the_core": 1, "in_the_perfect_crystal": 1}, "binding_energy_eV": {"r²SCAN": 2.39, "HSE06": 2.5, "dielectric-dependent r²SCAN hybrid": 2.77}, "agreement": "All find attraction. They span 0.38 eV, or 15% of their mean size.", "by_charge": {"+3": {"r²SCAN at the core": "not calculated", "r²SCAN in the perfect crystal": "leaves holes in a band"}, "+1": {"r²SCAN at the core": "3 O + 2 Zn at 2.18–2.66 Å, 0.0 μB", "r²SCAN in the perfect crystal": "5 O + 3 Zn at 2.14–2.63 Å, 0.0 μB", "binding_eV": {"r²SCAN": 2.39, "HSE06": 2.5}}, "0": {"r²SCAN at the core": "leaves electrons in a band", "r²SCAN in the perfect crystal": "leaves electrons in a band"}, "−1": {"r²SCAN at the core": "leaves electrons in a band", "r²SCAN in the perfect crystal": "leaves electrons in a band"}}, "charge_levels": {"about": "Transitions between the charges that count, in eV above the perfect crystal's valence edge, so with no shallow, hydrogen-like ones. HSE06 has only the charges that r²SCAN makes stable, or nearly so, in or near its gap, at the core or in the crystal. The core's are given only within the window in which the clean core stays neutral, as judged by the clean array's bands and by opening or forming a bond to trap two carriers, with like trials of one.", "r²SCAN": {"crystal's_gap": 1.26, "in_the_perfect_crystal": "none found", "window": [0.18, 1.19], "at_the_core": "none found", "binding_eV_with_the_Fermi_level_at_the_window's_ends": [2.39, 2.39]}, "HSE06": {"crystal's_gap": 2.54, "in_the_perfect_crystal": "none found", "window": [0.21, 2.45], "at_the_core": "none found", "binding_eV_with_the_Fermi_level_at_the_window's_ends": [2.5, 2.5]}}, "by_place": {"about": "r²SCAN's binding at each unlike place that it relaxed, with the charge +1 there and in the perfect crystal. It leaves out 2 where the defect didn't hold that charge or the other dislocation changed, which may be lower.", "columns": ["x from the core's middle (Å)", "y", "the clean site's volume (% over the crystal's)", "nearest atoms", "binding (eV)"], "rows": [[2.5, 1.6, 1.2, "3 O + 2 Zn at 2.18–2.66 Å", 2.39], [2.0, 2.0, 1.2, "3 O + 1 Zn at 2.10–2.56 Å", 2.3], [2.3, 2.0, 1.2, "2 O + 1 Zn at 2.08–2.49 Å", 2.14]]}, "structures_in_r²SCAN": {"about": "Of the main states. Atoms are given in Å from the guest, with z along the line, and at the core y normal to {1-100}. The crystal's nearest neighbours are 1.97 Å apart. An interstitial's clean site is the six nearest atoms of the clean cell. A Löwdin charge depends on its basis, and suits only a comparison of the two places.", "clean_core": {"period_ang": 5.21, "in_5.21_ang_of_line": {"rings_of_3_4_5_or_7_atoms": {}, "atoms_without_their_four_usual_neighbours": {"O bonded to 3 Zn": 1, "Zn bonded to 3 O": 1}}, "shortest_and_longest_bonds_ang": {"Zn–O": [1.86, 2.1]}, "least_and_greatest_bond_angle_deg": [86, 135]}, "at_the_core": {"ang_from_the_core's_middle": 3.0, "side": "away from the extra half-plane (stretched)", "clean_site's_Voronoi_volume_percent_over_the_crystal's": 1.2, "electron's_potential_energy_at_the_clean_site_over_the_far_atoms'_eV": -0.05, "nearest_atoms": "3 O + 2 Zn at 2.18–2.66 Å", "host_atoms_that_moved_over_0.3_bonds": 5, "Lowdin_charge_e": 0.61, "moment_added_to_the_cell_muB": 0.0, "charge_correction_eV": 0.04, "atoms": ["Ag 0.00 0.00 0.00", "O 1.17 1.17 -1.42", "O -1.89 -0.27 1.11", "O 0.16 -1.77 -1.51", "Zn -2.44 -0.39 -0.73", "Zn 1.24 1.28 1.97", "Zn 0.18 -2.04 1.94", "Zn 2.85 0.31 -0.83", "O 2.74 0.31 1.17", "Zn 0.71 2.99 -0.82", "O 0.70 2.97 1.18", "Zn 1.72 -2.72 -0.87", "Zn -1.14 -3.08 -0.90", "O 1.74 -2.73 1.11", "O -1.16 -3.10 1.06"]}, "in_the_perfect_crystal": {"nearest_atoms": "5 O + 3 Zn at 2.14–2.63 Å", "host_atoms_that_moved_over_0.3_bonds": 2, "Lowdin_charge_e": 0.59, "moment_added_to_the_cell_muB": 0.0, "charge_correction_eV": 0.04, "atoms": ["Ag 0.00 0.00 0.00", "O 0.00 -1.00 1.89", "O 1.64 -0.04 -1.76", "O -1.64 -0.04 -1.76", "Zn 0.00 -1.16 -2.11", "Zn 1.80 -0.02 1.91", "Zn -1.80 -0.03 1.91", "O 1.64 1.78 1.02", "O -1.64 1.78 1.02", "Zn 1.67 1.86 -1.02", "Zn -1.68 1.86 -1.02", "O 0.00 2.75 -1.57", "Zn 0.00 2.76 1.62", "Zn 0.00 -2.95 1.76", "Zn 3.22 -0.98 -0.99", "Zn -3.22 -0.98 -0.99", "O 0.00 -3.02 -1.79", "O 3.22 -0.98 1.00", "O -3.23 -0.98 1.00"]}}, "notes_on_the_results": {"doubts": ["Atoms over two bonds from the defect moved by up to 0.7 Å, so the core has shifted or been rebuilt, and the value holds for one defect in each 10 Å of line."]}, "run_times": ["r²SCAN relaxation of the host alone in the dipole's cell, with a search for lower electronic states, in our DFT code (680 atoms): 58 s on one H100.", "a search of a defect's sites and shapes, with the learned potential PET-MAD, 2 runs (672 to 680 atoms): 473 to 633 s each on 16 vCPUs (AMD EPYC).", "r²SCAN relaxation of the defect in the dipole's cell, with a search for lower electronic states, in our DFT code, 10 runs (681 atoms): 53 to 118 s each on one H100.", "relaxations with a learned potential, and not DFT, 10 runs (673 to 681 atoms): 12 to 44 s each on one shared H100.", "r²SCAN relaxation of the host after the guest has left, in the dipole's cell, with a search for lower electronic states, in our DFT code, 2 runs (680 atoms): 57 to 67 s each on one H100.", "HSE06 single point of the defect in the dipole's cell, with a search for lower electronic states, in our DFT code (681 atoms): 94 s on one H100.", "HSE06 single point of the host alone in the dipole's cell, with a search for lower electronic states, in our DFT code (680 atoms): 89 s on one H100.", "r²SCAN relaxation of carriers that the clean core traps, in the dipole's cell, with a search for lower electronic states, in our DFT code, 9 runs (680 atoms): 41 to 124 s each on one H100.", "dielectric-dependent r²SCAN hybrid single point of the defect in the dipole's cell, with a search for lower electronic states, in our DFT code (681 atoms): 122 s on one H100.", "dielectric-dependent r²SCAN hybrid single point of the host alone in the dipole's cell, with a search for lower electronic states, in our DFT code (680 atoms): 114 s on one H100.", "r²SCAN relaxation of the host alone in the perfect supercell, with a search for lower electronic states, in our DFT code (672 atoms): 620 s on 32 vCPUs (AMD EPYC).", "r²SCAN relaxation of the defect in the perfect supercell, with a search for lower electronic states, in our DFT code, 12 runs (673 atoms): 45 to 103 s each on one H100.", "HSE06 single point of the defect in the perfect supercell, with a search for lower electronic states, in our DFT code (673 atoms): 95 s on one H100.", "HSE06 single point of the host alone in the perfect supercell, with a search for lower electronic states, in our DFT code (672 atoms): 86 s on one H200.", "dielectric-dependent r²SCAN hybrid single point of the defect in the perfect supercell, with a search for lower electronic states, in our DFT code (673 atoms): 118 s on one H100.", "dielectric-dependent r²SCAN hybrid single point of the host alone in the perfect supercell, with a search for lower electronic states, in our DFT code (672 atoms): 106 s on one H200."]}